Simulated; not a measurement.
{"formula": "La2Ti2O7", "space_group": "P2_1", "property": "spontaneous polarisation and its reversal", "method": {"name": "r²SCAN, by the Berry phase along a path from a relaxed non-polar structure, at 0 K", "program": "The DFT code, with our own scripts for that structure, the path, the branch and the barrier", "known_error": "In our tests on 22 ferroelectric phases, the polarisation at 0 K was typically 28% from the one measured at finite temperature and usually too high, by half or more in all five with barriers under 5 meV per atom. At worst it was 6.6 times the measured one in SrBi₂Ta₂O₉ and 3.5 times in Sn₂P₂S₆, or 1.9 and 2.3 times other published values, which we took up only after seeing those misses. No measurement tests the barrier or the field."}, "notes": ["The polarisation is the change from the reference, a non-polar structure halfway to the reversed crystal, on the one branch that the Berry phase follows over 8 points of a path from there to the crystal, which are interpolated and not relaxed. It is the charge that this route carries, and one that moves other atoms, or turns whole molecules, can give another size or the opposite sign.", "The reference was relaxed with its symmetry held, and is given with its own axes, origin and order of sites.", "The ideal field comes from the path's steepest slope of the energy against the polarisation, with the whole crystal turning over at once. Real crystals switch at far lower fields, by moving the walls between domains, if they don't break down first.", "The remaining notes are on the crystal's structure and ground state.", "In a wide-gap oxide of Ti, V, Nb, Ta, Mo or W, the gap in r²SCAN is typically 0 to 15% below the measured edge of absorption, by our tests."], "caution": "Some of these results are doubtful; see the notes after them.", "structure": {"cell": {"a": 7.784, "b": 5.563, "c": 13.08, "beta": 98.58}, "sites": [["La", "2a", 0.1475, 0, 0.0819], ["La", "2a", 0.2267, 0.5901, 0.4026], ["La", "2a", 0.2792, 0.0959, 0.6148], ["La", "2a", 0.3504, 0.5433, 0.8892], ["Ti", "2a", 0.0319, 0.5842, 0.6193], ["Ti", "2a", 0.0774, 0.0534, 0.8225], ["Ti", "2a", 0.417, 0.5491, 0.1741], ["Ti", "2a", 0.4725, 0.0855, 0.379], ["O", "2a", 0.0333, 0.3305, 0.5177], ["O", "2a", 0.0297, 0.8954, 0.686], ["O", "2a", 0.0864, 0.7928, 0.9076], ["O", "2a", 0.1033, 0.3856, 0.7265], ["O", "2a", 0.1217, 0.2734, 0.9303], ["O", "2a", 0.1741, 0.6318, 0.1952], ["O", "2a", 0.2233, 0.0504, 0.3925], ["O", "2a", 0.2733, 0.6607, 0.5932], ["O", "2a", 0.3273, 0.0209, 0.8083], ["O", "2a", 0.3835, 0.278, 0.1028], ["O", "2a", 0.4033, 0.7633, 0.0611], ["O", "2a", 0.4381, 0.3998, 0.3154], ["O", "2a", 0.4761, 0.3298, 0.5197], ["O", "2a", 0.4897, 0.8915, 0.2705]], "relaxed_in": "r²SCAN", "starting_structure": "a measured one from the Crystallography Open Database"}, "values": {"spontaneous_polarisation_μC_per_cm2": 28.7, "switching_barrier_upper_bound_meV_per_atom": 8.6, "polar_well_depth_upper_bound_meV_per_atom": 7.1, "ideal_switching_field_upper_bound_MV_per_cm": 12.2, "its_components_along_the_axes_μC_per_cm2": {"b": -28.7}, "quanta_between_branches_μC_per_cm2": {"b": 15.9}, "shifts_along_the_polarisation_Å": {"La1": 0.35, "La2": -0.02, "La3": -0.06, "La4": 0.37, "Ti1": 0.02, "Ti2": 0.14, "Ti3": 0.24, "Ti4": -0.01, "O1": 0.16, "O2": -0.54, "O3": 0.31, "O4": -0.54, "O5": 0.32, "O6": 0.11, "O7": -0.08, "O8": -0.13, "O9": -0.01, "O10": 0.35, "O11": 0.33, "O12": -0.09, "O13": -0.09, "O14": -0.1}, "reference_band_gap_eV": 3.29, "reference_energy_above_the_crystal_meV_per_atom": 7.1, "reference_structure": {"space_group": "P2_1/c", "cell": {"a": 13.051, "b": 5.532, "c": 7.837, "beta": 98.25}, "sites": [["La", "4e", 0.0912, 0.2269, 0.3931], ["La", "4e", 0.3939, 0.7492, 0.9681], ["Ti", "4e", 0.1774, 0.7431, 0.16], ["Ti", "4e", 0.3833, 0.2477, 0.7244], ["O", "4e", 0.0705, 0.5134, 0.1571], ["O", "4e", 0.0869, 0.5046, 0.6289], ["O", "4e", 0.1941, 0.6836, 0.9292], ["O", "4e", 0.2781, 0.0381, 0.7386], ["O", "4e", 0.3099, 0.5482, 0.6844], ["O", "4e", 0.4032, 0.1995, 0.4804], ["O", "4e", 0.4853, 0.523, 0.2699]]}}, "measured": ["Measured: spontaneous polarisation 5 μC/cm² (single crystal, 298 K, loop not fully saturated, D-E hysteresis loop).", "Measured: spontaneous polarisation 5 μC/cm²."], "ground_state": {"method": "r²SCAN", "program": "dft", "energy_above_hull_meV_per_atom": 0, "magnetic_order": "none"}, "notes_on_the_results": {"notes": ["The shifts of the crystal's sites run from the reference to the crystal, and are measured from the mean of the O atoms. The largest shift in any direction is 0.75 Å, of O.", "The path has a hump, 56% of the way from the crystal to the reference. It may be far smaller or absent on a better path, and another route could be easier. Without the hump, the barrier would be the reference's own height.", "The path has a gap at every point that was calculated.", "Another reference, in space group P2_1/m, lies 22.8 meV per atom above the crystal. Its unrelaxed path's barrier is 22.8 meV per atom. It gives the same polarisation.", "Of four possible references that were found, DFT was given only the two that a learned potential, PET-OMat, chose after relaxing each itself. No value here is the potential's."]}, "run_times": {"this_property": ["The learned potential PET-OMat, screening of polarisation-switching paths (44 atoms, 4 paths): 53 s on 4 vCPUs (AMD EPYC).", "r²SCAN relaxation, 3 runs (44 atoms, 18 k-points): from 82 s (8 steps) to 2.8 min (17 steps) on 16 vCPUs (AMD EPYC), summing to 6.2 min.", "r²SCAN single point, 3 runs: from 7 s (22 atoms, 160 k-points) to 36 s (44 atoms, 80 k-points) on 16 vCPUs, summing to 67 s.", "r²SCAN single point with band energies, 4 runs: from 9 s (22 atoms, 36 k-points, bands at 91 k-points) to 37 s (44 atoms, 18 k-points, bands at 71 k-points) on 16 vCPUs, summing to 75 s.", "r²SCAN single point with Berry-phase polarisation, 15 runs (44 atoms, 40 k-points): 73 s to 2.8 min each on 16 vCPUs, summing to 27 min.", "Together these used 9.7 vCPU-hours."]}}